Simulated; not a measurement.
{"formula": "NbNiAs", "space_group": "Pnma", "property": "surface energy and work function", "of": {"face": "(0 0 1)", "termination": "Nb, with As at 0.32 Å beneath it as cut"}, "method": {"name": "r²SCAN on a slab", "program": "dft", "known_error": "In our r²SCAN tests, work functions were 0.2 eV too low on average and up to 0.7 (37 faces of 16 crystals), and five elements' mean surface energies within 21% of measurement; compounds' are untested."}, "notes": ["The slab has no spin, so any moment that Ni would take up at the face is left out.", "The surface stress is rough: in our test on one face of a metal, it went from 0.8 to 1.9 N/m with the mesh and the thickness.", "The cut breaks 25.7 Nb–Ni (2.88 to 3.12 Å), 17.1 Nb–As (2.72 Å), 8.6 Nb–Nb (3.40 Å) and 8.6 Ni–As (2.37 Å) bonds per nm², for the two new faces together.", "The slab is bare and stoichiometric. A learned potential (PET-OMat) chose its cut and starting positions, from which r²SCAN relaxed it. A reconstruction may have been missed, and no other thickness was tried."], "values": {"surface_energy_J_per_m2": 1.84, "work_function_eV": 4.02, "tensile_surface_stress_averaged_over_directions_N_per_m": 2.8, "outer_atoms_move_out_from_slab_middle_A": {"Nb": -0.18}}, "structure": {"cell": {"a": 6.315, "b": 3.699, "c": 7.259}, "sites": [["Nb", "4c", 0.0166, 0.25, 0.1636], ["Ni", "4c", 0.1613, 0.25, 0.5749], ["As", "4c", 0.2902, 0.25, 0.8813]], "relaxed_in": "r²SCAN", "starting_structure": "a calculated one from the Materials Project", "slab": {"atoms": 24, "thickness_A": 14.5, "surface_cell": {"a": 3.7, "b": 6.32, "gamma": 90.0}}}, "ground_state": {"method": "r²SCAN", "program": "dft", "energy_above_hull_meV_per_atom": 0, "magnetic_order": "none"}, "run_times": {"this_property": ["The learned potential PET-OMat, first guess at the structure, which DFT may not use (12 atoms): 13 s on 4 vCPUs (AMD EPYC).", "The learned potential PET-OMat, screening and relaxations of candidate slabs, 3 runs (at most 112 atoms): from 63 s (1 face) to 4.2 min (14 faces) on 16 vCPUs (AMD EPYC), summing to 6.5 min.", "r²SCAN relaxation in a fixed cell, 3 runs (cell with vacuum): from 41 s (24 atoms, 60 k-points, 5 steps) to 1.8 min (60 atoms, 20 k-points, 6 steps) on 16 vCPUs (AMD EPYC), summing to 3.9 min.", "r²SCAN single point (60 atoms, 48 k-points, cell with vacuum): 5 s on one H100 GPU.", "r²SCAN single point, 5 runs: from 18 s (12 atoms, 1,215 k-points) to 72 s (48 atoms, 64 k-points, cell with vacuum) on 16 vCPUs, summing to 3.3 min.", "Together these used 3.6 vCPU-hours and 5 s of an H100.", "These runs were for 3 cuts of its faces together."]}}